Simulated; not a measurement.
{"formula": "SrYPdSe3", "space_group": "Cmcm", "property": "electric field gradients and quadrupole couplings", "method": {"name": "r²SCAN", "program": "dft", "known_error": "In our tests on 74 crystals, 83 quadrupole couplings of various elements lay typically 10% from the measured ones, and within 25% four times in five, though small ones can be far off."}, "notes": ["The gradients are for atoms at rest. Vzz is the tensor's principal value of largest size. A coupling is the size of eQVzz/h, for the isotope's tabulated quadrupole moment Q (Stone, IAEA, INDC(NDS)-0833, 2021). A site's number counts its element's sites in the structure's order."], "caution": "Some of these results are doubtful; see the notes after them.", "structure": {"cell": {"a": 4.047, "b": 13.97, "c": 10.51}, "sites": [["Sr", "4c", 0, 0.2431, 0.25], ["Y", "4a", 0, 0, 0], ["Pd", "4c", 0, 0.5209, 0.25], ["Se", "4c", 0, 0.914, 0.25], ["Se", "8f", 0, 0.3594, 0.5623]], "relaxed_in": "r²SCAN", "starting_structure": "a calculated one from the Open Quantum Materials Database"}, "values": {"sites": {"Sr": {"Vzz_1e21_V_per_m2": -1.91, "asymmetry": 0.46, "Vzz_axis": "along a", "isotope": "87Sr", "quadrupole_coupling_size_MHz": 14.1, "highest_NQR_line_MHz": 2.31}, "Y": {"Vzz_1e21_V_per_m2": 1.28, "asymmetry": 0.22}, "Pd": {"Vzz_1e21_V_per_m2": null}, "Se1": {"Vzz_1e21_V_per_m2": 17.1, "asymmetry": 0.26}, "Se2": {"Vzz_1e21_V_per_m2": 12.2, "asymmetry": 0.28}}}, "ground_state": {"method": "r²SCAN", "program": "dft", "energy_above_hull_meV_per_atom": 92, "magnetic_order": "none"}, "notes_on_the_results": {"notes": ["In 10²¹ V/m², Vzz comes out as −6.17 (asymmetry 0.09) at Pd. That isn't given as a value, since it's what is left of large parts that cancel, on which our codes have disagreed.", "At Y, Se1 and Se2, a coarser mesh of k-points may change the gradient by up to a quarter, or by 0.04 × 10²¹ V/m² where it is small."]}, "run_times": {"this_property": ["r²SCAN single point with electric field gradients (12 atoms, 648 k-points): 11 s on 16 vCPUs (AMD EPYC).", "r²SCAN single point with electric field gradients (12 atoms, 288 k-points): 54 s on 4 vCPUs (Intel Xeon).", "Together these used 6.5 vCPU-minutes."]}}